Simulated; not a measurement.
{"formula": "Pt5CdSb", "space_group": "P4/mmm", "property": "optical response and colour of a metal", "method": {"name": "r²SCAN", "program": "dft", "known_error": "In our tests on 21 metals, its reflectance near 633 nm missed the measured one by 4 percentage points in the median, but by 19 to 28 in copper, TiN and AuAl₂, and in an earlier test by 38 in VN."}, "notes": ["The spectrum is that of independent particles, without local fields or spin–orbit coupling. The free electrons' damping isn't calculated, but taken as 0.1 eV. The transitions between bands are smeared by 0.1 eV, and their lifetimes, which would smooth peaks and dips, are left out.", "A reflectance is a flat surface's at normal incidence, and the colour is that of its mirror reflection in daylight. They and ε are means over polarisations. The film is free-standing and has that mean ε, and the sunlight is AM1.5G. The sphere is far smaller than the wavelength, and a value for a range is a mean over photon energy.", "The lowest plasmon is taken as the first energy at which ε₁ rises through zero with an ε₂ under 2, or under 5 if that zero is sharp."], "values": {"unscreened_plasma_energy_of_free_electrons_eV": 4.89, "least_unscreened_plasma_energy_over_polarisations_eV": 4.8, "polarisation_of_plasmon_and_onset": "none, as they are those of the mean ε", "lowest_plasmon_eV": null, "interband_onset_eV": null, "reflectance_percent": {"450 nm": 63, "550 nm": 68, "633 nm": 68, "650 nm": 68}, "permittivity_at_633_nm": {"ε1": -12, "ε2": 31}, "interband_ε2": {"0.5 eV": 34, "0.75 eV": 46, "1 eV": 68, "1.25 eV": 44, "1.5 eV": 33, "2 eV": 29, "3 eV": 11, "5 eV": 5.5}, "plasmonic_quality_−ε1/ε2_at_633_nm": 0.38, "colour_CIELAB": {"L*": 86, "a*": -1, "b*": 3, "C*": 3}, "sunlight_absorbed_by_an_opaque_piece_percent": 33, "daylight_through_a_10_nm_film_percent": 17, "width_of_hyperbolic_range_eV": 0.0, "absorption_of_a_small_sphere_in_water_um2_per_um3": {"400 to 700 nm": 14, "700 to 1350 nm": 3.5}, "mean_interband_ε2_from_800_to_2500_nm": 47}, "structure": {"cell": {"a": 3.985, "c": 7.687}, "sites": [["Pt", "1a", 0, 0, 0], ["Pt", "4i", 0, 0.5, 0.2664], ["Cd", "1c", 0.5, 0.5, 0], ["Sb", "1b", 0, 0, 0.5]], "relaxed_in": "r²SCAN", "starting_structure": "a calculated one, made by putting other elements into a structure from the Materials Project or the Crystallography Open Database and relaxing it with the learned potential PET-OMat"}, "ground_state": {"method": "r²SCAN", "program": "dft", "energy_above_hull_meV_per_atom": 0, "magnetic_order": "none"}, "notes_on_the_results": {"notes": ["The free electrons' plasma energy is 4.89 eV (4.8 across c and 5.1 along c). The mean ε₁ first rises through zero at 0.67 eV, but with an ε₂ of 44 that is too damped to count as a plasmon. The mean ε has no plasmon up to 24 eV.", "Up to 8 eV, the mean ε₂ of the transitions between bands has a local peak of 70 at 1.0 eV. It is already over 1 at 0.3 eV, the lowest energy that is looked at, so no onset is given.", "The absorption of a small sphere of it in water has no strong, clear peak between 0.5 and 5 eV, but rises to 80 μm² per μm³ by 5 eV. The sphere's plasmon needs ε₁ near −3.5 and a small ε₂.", "From 6.01 eV to 6.71 eV, ε₁ is negative for one polarisation and positive for another, and that is the widest of several such stretches. But to count as hyperbolic it has to be larger in size than ε₂ in both, and no such range is 0.05 eV wide. Within that stretch it comes nearest at 6.56 eV, where ε is −0.25 + 5.2i across c and 0.41 + 6.4i along c."]}, "run_times": {"this_property": ["r²SCAN single point with independent-particle optics (7 atoms, 486 k-points, 125 bands, k·p interpolation between the k-points): 85 s on 4 vCPUs (Intel Xeon)."]}}